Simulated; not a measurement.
{"formula": "MnCoRh4Ga2", "space_group": "P4/mmm", "property": "plasma frequency and Fermi velocity", "method": {"name": "r²SCAN", "program": "The DFT code and BoltzTraP2 26.3.1", "known_error": "In our tests on 28 metals, its plasma frequencies missed the measured ones by 13% in the median and were mostly too high, most of all in the magnets Fe and FeSn, at 1.7 and 2.6 times the measured."}, "notes": ["BoltzTraP2 interpolated the bands from 189 irreducible k-points. The sums over the Fermi surface are at 300 K, without spin–orbit coupling. The plasma frequency is Drude's, unscreened. All electrons are taken to have one mean free path λ, which isn't calculated. Correlations that make electrons heavier are left out.", "These are the figures of the magnetic order that is given, and can change much with that order.", "The remaining notes are on the crystal's structure and ground state.", "r²SCAN puts the magnetic metals Cr, Fe and Co too low in energy beside many of their compounds, so one that has been made can seem unstable, most of all where that element is among its competing phases.", "r²SCAN can give a metal moments that are too large, or that the real one lacks, and can choose the wrong order."], "values": {"plasma_frequency_eV": 4.09, "rms_fermi_velocity_1e5_m_per_s": 5.89, "resistivity_times_mean_free_path_1e-16_ohm_m2": 21.9, "lowest_plasma_frequency_eV": 3.99, "highest_plasma_frequency_eV": 4.13, "resistivity_times_mean_free_path_along_best_axis_1e-16_ohm_m2": 21.4, "resistivity_times_mean_free_path_along_worst_axis_1e-16_ohm_m2": 22.9, "spin_polarisation_of_current_percent": 73}, "structure": {"cell": {"a": 4.241, "c": 5.969}, "sites": [["Mn", "1a", 0, 0, 0], ["Co", "1d", 0.5, 0.5, 0.5], ["Rh", "4i", 0, 0.5, 0.255], ["Ga", "1b", 0, 0, 0.5], ["Ga", "1c", 0.5, 0.5, 0]], "relaxed_in": "r²SCAN", "starting_structure": "a calculated one from the Open Quantum Materials Database"}, "ground_state": {"method": "r²SCAN", "program": "dft", "energy_above_hull_meV_per_atom": 10, "magnetic_order": "ferromagnetic"}, "notes_on_the_results": {"notes": ["The plasma frequency is 4.13 eV in the ab plane and 3.99 along c, with a root mean square of 4.09.", "The resistivity times λ is 21.4 × 10⁻¹⁶ Ω m² in the ab plane and 22.9 along c, with a harmonic mean of 21.9.", "The mean plasma frequency is 3.80 eV for the majority spin and 1.51 eV for the minority spin, which add in squares. In these sums the two spins have 0.09 and 0.16 states per eV and atom, with root-mean-square velocities of 9.15 and 2.72 × 10⁵ m/s. With one relaxation time, the current's spin polarisation is 73%, in favour of the majority spin."]}, "run_times": {"this_property": ["r²SCAN single point with band energies, 3 runs (8 atoms, 810 k-points, spin-polarised): from 12 s (bands at 75 k-points) to 22 s (bands at 320 k-points) on 16 vCPUs (AMD EPYC), summing to 49 s.", "BoltzTraP2, band interpolation and Boltzmann transport, 2 runs (8 atoms, 13 bands): 29 s (75 irreducible k-points) and 31 s (189 irreducible k-points) on 4 vCPUs (AMD EPYC).", "Together these used 17 vCPU-minutes."]}}